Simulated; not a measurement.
{"formula": "Ni5Pt2Sb", "space_group": "Fmmm", "property": "magnetic ground state among collinear orders", "method": {"name": "r²SCAN", "program": "dft", "known_error": "On metals of V to Ni other than oxides and halides in our tests, it told rightly whether a magnet has a net moment or is an antiferromagnet in 82 of 96, made strong magnets' net moments 14% too large on average, and gave moments to 13 of 22 that have no magnetic order. Its competing phases and elements may have used any of our builds. Put on one zero, their energies agreed within 0.13 meV per atom in nine of ten, but about one magnetic run in fifty ended in another state."}, "notes": ["The moments are spins alone, and a site's is that within a sphere whose radius is about 0.4 of its atom's shortest bond.", "A label such as Ni1 counts that element's sites, in the structure's order.", "The values with spin–orbit coupling rest on a further run, with no atom moved and the spins started along c. All the others leave it out.", "Moments that are too large can reverse the polarisation's sign, as they do in iron.", "In our tests r²SCAN made most magnetic metals' net moments too large, a few by over half. A weak moment can be several times too large, and even a large one may not be real."], "caution": "Some of these results are doubtful; see the notes after them.", "structure": {"cell": {"a": 5.296, "b": 7.236, "c": 10.776}, "sites": [["Ni", "4a", 0, 0, 0], ["Ni", "16j", 0.25, 0.25, 0.1219], ["Pt", "8i", 0, 0, 0.2415], ["Sb", "4b", 0, 0, 0.5]], "relaxed_in": "r²SCAN", "starting_structure": "a calculated one from the Alexandria database"}, "values": {"magnetic_order": "ferromagnetic", "kind_of_order_is_decided_in_this_method": false, "net_moment_μB_per_formula_unit": 2.68, "magnetisation_T": 0.3, "site_moments_μB": {"Ni1": 0.56, "Ni2": 0.5, "Pt": 0.18}, "spin_polarisation_at_fermi_level_percent": -62, "with_spin_orbit": {"sizes_of_spin_moments_μB": {"Ni": 0.51, "Pt": 0.19}, "net_spin_moment_μB_per_formula_unit": 2.7}, "without_it_on_the_same_k_points": {"sizes_of_spin_moments_μB": {"Ni": 0.55, "Pt": 0.19}, "net_spin_moment_μB_per_formula_unit": 2.91}, "list_of_orders": [{"order": "parallel spins", "energy_meV_per_magnetic_atom": 0}, {"order": "spins opposed in all of the Ni2–Ni2 pairs at 2.63 Å, all at 2.76 Å and all at 3.62 Å (0.5 μB on only 4/5 of the Ni)", "energy_meV_per_magnetic_atom": 1.3}, {"order": "spins opposed in none of the Ni2–Ni2 pairs at 2.63 Å, all at 2.76 Å, none at 3.62 Å and none of the Ni1–Ni1 pairs at 4.48 Å", "energy_meV_per_magnetic_atom": 8.9}]}, "ground_state": {"method": "r²SCAN", "program": "dft", "energy_above_hull_meV_per_atom": 79}, "notes_on_the_results": {"notes": ["By their coarse meshes of k-points, the list's energies can be several meV off.", "The polarisation is averaged over about 0.1 eV, and is negative since it favours the minority spin.", "The magnetic order is undecided, since the lowest states are too close to rank with confidence. One of them has opposed spins and no net moment, and the values are for another.", "This is the lowest state found from 16 collinear starts. The list's distances and energies, per Ni, are from rougher runs with fewer k-points, on the structure relaxed from parallel spins. With the two compared states relaxed and with the full k-points, the best other state lies 2.0 meV per Ni higher. The list leaves out further states, from +12.6 up."]}}